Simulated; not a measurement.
{"formula": "K2VSe2S", "space_group": "P-1", "property": "relaxed structure and formation energy", "method": {"name": "r²SCAN+rVV10", "program": "dft"}, "notes": ["A learned potential took the relaxation's first steps, and DFT finished it. No distortion of lower symmetry was looked for, except any that an order of spins or orbitals brings, so the crystal may be unstable against one.", "The hull is built from a list of measured and predicted phases of these elements, in the same method. Most of those were relaxed by a learned potential and then loosely by DFT, which in a few left the potential's cell as it was.", "In our tests the cohesive energies of 22 transition metals missed by 0.4 eV per atom on average, and a compound carries its elements' errors in proportion.", "A label such as K1 counts that element's sites, in the structure's order.", "The formation energy is relative to bcc K, bcc V, trigonal Se and orthorhombic S₈.", "Our list of phases has no other structure of this formula, so none was compared."], "caution": "Some of these results are doubtful; see the notes after them.", "structure": {"cell": {"a": 6.789, "b": 7.247, "c": 8.281, "alpha": 74.79, "beta": 69.12, "gamma": 67.54}, "sites": [["K", "2i", 0.0867, 0.1847, 0.1494], ["K", "2i", 0.344, 0.5656, 0.3118], ["V", "2i", 0.381, 0.0487, 0.664], ["Se", "2i", 0.1603, 0.3663, 0.724], ["Se", "2i", 0.3896, 0.8173, 0.909], ["S", "2i", 0.2774, 0.9447, 0.4862]], "relaxed_in": "r²SCAN+rVV10", "before_relaxation": {"source": "a guess, made by putting other elements into another crystal's structure, and relaxing or resizing it with learned potentials", "space_group": "P-1", "cell": {"a": 6.902, "b": 7.405, "c": 8.382, "alpha": 75.15, "beta": 68.52, "gamma": 67.06}, "sites": [["K", "2i", 0.0942, 0.1894, 0.146], ["K", "2i", 0.3405, 0.5686, 0.3131], ["V", "2i", 0.376, 0.0489, 0.6657], ["Se", "2i", 0.1623, 0.3637, 0.7244], ["Se", "2i", 0.3767, 0.8204, 0.9061], ["S", "2i", 0.2791, 0.9523, 0.4814]]}}, "values": {"formation_energy_eV_per_atom": -1.292, "energy_above_hull_meV_per_atom": 2, "cohesive_energy_eV_per_atom": 3.84, "band_gap_eV": 0.88, "gap_is_direct": false, "least_direct_gap_eV": 0.99, "density_g_per_cm3": 3.05, "volume_Å3_per_atom": 29.0, "magnetic_order": "none", "list_of_orders": [{"order": "no moments", "energy_meV_per_magnetic_atom": 0}, {"order": "parallel spins (0.9 μB on V)", "energy_meV_per_magnetic_atom": 183}], "dimensions_of_bonding": 3, "is_polar": false, "nearest_neighbours_Å": {"V–S": 2.22, "V–Se": 2.27, "K–S": 3.24}, "neighbours": {"K1": "2 S at 3.28 and 3.33 Å and 5 Se at 3.30 to 3.44 Å", "K2": "2 S at 3.24 and 3.95 Å and 5 Se at 3.28 to 3.48 Å [2 more S at 4.45 to 4.50 Å]", "V": "2 S at 2.22 and 2.23 Å, 2 Se at 2.27 and 2.29 Å and 1 V at 2.74 Å [VS₂Se₂ tetrahedron, angles 104 to 113°]", "Se1": "1 V at 2.29 Å and 5 K at 3.30 to 3.48 Å", "Se2": "1 V at 2.27 Å and 5 K at 3.28 to 3.44 Å", "S": "2 V at 2.22 and 2.23 Å (76° apart) and 4 K (3 at 3.24 to 3.33 and 1 at 3.95 Å)"}, "shortest_distances_of_other_pairs_Å": {"K–V": 3.82}, "lowest_mixture_of_other_formulas": [{"formula": "K3VSe4", "space_group": "Pnma", "share_of_atoms": 0.667, "formation_energy_eV_per_atom": -1.254, "structure_is_from": "Alexandria"}, {"formula": "K3VS4", "space_group": "Pnma", "share_of_atoms": 0.222, "formation_energy_eV_per_atom": -1.392, "structure_is_from": "the Materials Project"}, {"formula": "VS", "space_group": "P6_3/mmc", "share_of_atoms": 0.111, "formation_energy_eV_per_atom": -1.338, "structure_is_from": "the Materials Project"}], "energy_above_that_mixture_meV_per_atom": 2}, "notes_on_the_results": {"notes": ["Through its 2 Se and 2 S, V shares an edge with 1 V. That count leaves out K.", "The relaxed crystal is itself among the listed phases, one built by analogy with a form of Rb₂VSe₂S.", "This is the lowest state found from three collinear starts. The list's distances and energies, per V, are from rougher runs with fewer k-points, on the structure relaxed from parallel spins. In the list, the state at +183 is a metal.", "The band gap is indirect, from the zone-boundary point k = (0.5, 0.5, 0.5) to Γ. The least direct gap lies at the zone-boundary point k = (0.5, 0, 0.5). Here k is in the reciprocal axes of the conventional cell.", "At its size, the gap in r²SCAN+rVV10 is typically 20 to 40% too narrow, by our tests, and can be under half the real one."], "on_the_method": {"known_error": "On compounds with a large volume per atom in our tests, it missed measured formation enthalpies by 0.06 eV per atom and volumes by 1.7% on average. Its competing phases and elements may have used any of our builds. Put on one zero, their energies agreed within 0.13 meV per atom in nine of ten, but about one magnetic run in fifty ended in another state."}}, "run_times": {"relaxation_and_ground_state": ["The learned potential PET-OMat, first guess at the structure, which DFT may not use (12 atoms): 8 s on 4 vCPUs (AMD EPYC).", "r²SCAN+rVV10 single point, 6 runs (12 atoms): from 6 s (36 k-points, spin-polarised) to 29 s (60 k-points, spin-polarised, light settings) on 16 vCPUs, summing to 93 s.", "r²SCAN+rVV10 relaxation, 4 runs (12 atoms, spin-polarised): from 27 s (120 k-points, 2 steps) to 78 s (120 k-points, 6 steps) on 16 vCPUs, summing to 3.0 min.", "r²SCAN+rVV10 single point with band energies, 3 runs (12 atoms, 80 k-points): from 11 s (bands at 15 k-points) to 48 s (bands at 203 k-points) on 16 vCPUs (Intel Xeon), summing to 74 s.", "Together these used 94 vCPU-minutes."]}}